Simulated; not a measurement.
{"formula": "Y4O4S3", "space_group": "Amm2", "property": "Seebeck coefficient against doping and temperature", "of": {"carriers": "electrons"}, "method": {"name": "Boltzmann equation at a constant relaxation time, on r²SCAN's bands with spin–orbit coupling", "program": "The DFT code and BoltzTraP2 26.3.1", "known_error": "In our only tests with gaps over 1 eV in r²SCAN, on three oxides and TiCoSb, whose gaps reach 2.2 eV, it fell short of all 14 measured coefficients, typically by a third. Our checks add no k-points between the lines that a note describes, so a value can occasionally be off by several times what they show, above all where many bands cross near an edge, as in a supercell."}, "notes": ["Each mass is that of one parabolic band with as many electrons and the same conductivity or Seebeck coefficient.", "While one sign of carrier conducts, the coefficient depends on how the relaxation time changes with energy, and not on its length. The second set of values has scattering in proportion to the density of states, which in doped crystals missed measurements by more, nearly always falling short, and sometimes had the wrong sign.", "The highest power factor is sought among the dopings of 10¹⁷ to 10²¹ per cm³ that give the coefficient the carriers' own sign, and leave the Fermi level within 0.5 eV of the gap.", "Doping only moves the Fermi level in the static crystal's bands, which is crude at 10²¹ per cm³. Phonon drag and polarons are left out, and whether the crystal can be so doped or so heated isn't calculated.", "The remaining notes are on the crystal's structure and ground state.", "The gap in r²SCAN is typically 20 to 30% too narrow, by our tests."], "caution": "Some of these results are doubtful; see the notes after them.", "structure": {"cell": {"a": 8.155, "b": 3.775, "c": 12.082}, "sites": [["Y", "2a", 0, 0, 0], ["Y", "2b", 0.5, 0, 0.0175], ["Y", "4c", 0.2358, 0, 0.6865], ["O", "2a", 0, 0, 0.5925], ["O", "2b", 0.5, 0, 0.6198], ["O", "4c", 0.2449, 0, 0.0854], ["S", "2a", 0, 0, 0.3172], ["S", "4c", 0.3683, 0, 0.3521]], "relaxed_in": "r²SCAN", "starting_structure": "a calculated one, made by putting other elements into a structure from the Materials Project or the Crystallography Open Database and relaxing it with the learned potential PET-OMat"}, "values": {"net_doping_per_cm3": [1e+18, 1e+19, 1e+20, 1e+21], "seebeck_coefficient_microvolt_per_K": {"300 K": [-504, -310, -145, -37], "600 K": [-612, -414, -226, -73], "900 K": [-666, -468, -274, -103]}, "seebeck_coefficient_with_scattering_by_density_of_states_microvolt_per_K": {"300 K": [-432, -239, -84, -23], "600 K": [-542, -346, -168, -48], "900 K": [-608, -410, -222, -76]}, "seebeck_coefficient_by_axis_microvolt_per_K": {"a": {"300 K": [-507, -313, -148, -38], "600 K": [-615, -417, -228, -75], "900 K": [-669, -471, -277, -105]}, "b": {"300 K": [-492, -298, -132, -20], "600 K": [-588, -391, -202, -39], "900 K": [-633, -435, -240, -57]}, "c": {"300 K": [-448, -251, -65, -15], "600 K": [-513, -315, -117, -12], "900 K": [-555, -357, -159, -32]}}, "conductivity_over_relaxation_time_1e18_per_ohm_m_s": {"300 K": [0.069, 0.69, 6.6, 55], "600 K": [0.063, 0.63, 6.2, 54], "900 K": [0.06, 0.6, 5.9, 53]}, "conductivity_over_relaxation_time_by_axis_1e18_per_ohm_m_s": {"a": {"300 K": [0.19, 1.9, 18, 160], "600 K": [0.17, 1.7, 17, 160], "900 K": [0.17, 1.7, 16, 150]}, "b": {"300 K": [0.016, 0.16, 1.4, 7.9], "600 K": [0.013, 0.13, 1.2, 7.3], "900 K": [0.011, 0.11, 1.0, 6.5]}, "c": {"300 K": [0.0054, 0.051, 0.33, 0.2], "600 K": [0.0026, 0.025, 0.19, 0.26], "900 K": [0.0015, 0.015, 0.12, 0.29]}}, "fermi_level_above_the_conduction_band_bottom_eV": {"300 K": [-0.08, -0.02, 0.06, 0.27], "600 K": [-0.23, -0.11, 0.02, 0.27], "900 K": [-0.4, -0.22, -0.03, 0.25]}, "conductivity_mass_in_electron_masses": {"300 K": [0.41, 0.41, 0.43, 0.51], "600 K": [0.44, 0.45, 0.46, 0.52], "900 K": [0.47, 0.47, 0.48, 0.53]}, "seebeck_mass_in_electron_masses": {"300 K": [1.1, 1.1, 1.3, 1.2], "600 K": [1.2, 1.3, 1.3, 1.3], "900 K": [1.3, 1.3, 1.3, 1.2]}, "highest_power_factor_over_relaxation_time_1e10_W_per_m_K2_s": {"300 K": 15, "600 K": 38, "900 K": 62}, "doping_at_that_power_factor_per_cm3": {"300 K": 2e+20, "600 K": 3e+20, "900 K": 5e+20}, "seebeck_coefficient_at_that_power_factor_microvolt_per_K": {"300 K": -111, "600 K": -144, "900 K": -152}, "gap_of_these_bands_eV": 2.42}, "ground_state": {"method": "r²SCAN", "program": "dft", "energy_above_hull_meV_per_atom": 27, "magnetic_order": "none"}, "notes_on_the_results": {"notes": ["The bands have a gap of 2.42 eV, against a gap of 2.42 eV without spin–orbit coupling.", "Within 0.3 eV of their bottom, the conduction bands have minima at the zone-boundary point k = (0.5, 0, 0) (one valley). Here k is in the reciprocal axes of the conventional cell. Valleys with a barrier of under 15 meV between them count as one. Where two bands cross, the interpolation can make the crossing look like a valley.", "The sums count the calculated bands' states within 1.2 eV of the band edges, with BoltzTraP2's limit on the Fermi function's argument (fd._FD_XMAX) set to 60. For the second set, our script finds the mean squared velocity at each energy in bins of 0.005 meV, on up to eight randomly shifted k-meshes.", "BoltzTraP2 interpolated the bands from 1,517 k-points that symmetry leaves distinct, and misses further points near the edges by about 1 meV. The crystal's lattice planes lie up to 8.2 Å apart, so each k-point near a band edge was put on a line of 16 across the zone, at right angles to those planes. As a check, the sums were repeated with lines of half as many, and with a Fourier series that is smoother from one line to the next, each time with other random shifts. That changes the given tables of Seebeck coefficients and conductivities by 4% or less, with a coefficient's size taken as at least 86 μV/K and at most 500.", "The values without an axis are for grains of all orientations side by side. It can conduct under 5% as well along b and along c as it does at best, so the coefficient there is of little use."]}, "run_times": {"this_property": ["r²SCAN+SOC single point with band energies, 4 runs (11 atoms, 48 k-points): from 8 s (bands at 9 k-points) to 69 s (bands at 243 k-points) on 16 vCPUs (Intel Xeon), summing to 2.2 min.", "r²SCAN+SOC single point with band energies, 5 runs (11 atoms, 48 k-points): from 93 s to 3.2 min (both of those: bands at 220 k-points) on 16 vCPUs (Intel Xeon), summing to 11 min.", "BoltzTraP2, band interpolation and Boltzmann transport, 3 runs (11 atoms, 14 bands): from 50 s to 2.5 min (both of those: 1,517 irreducible k-points) on 4 vCPUs (AMD EPYC), summing to 5.2 min.", "BoltzTraP2, band interpolation and search for valleys (11 atoms, 14 bands, 422 irreducible k-points): 16 s on 4 vCPUs (Intel Xeon).", "Together these used 3.9 vCPU-hours."]}}